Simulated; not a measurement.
{"formula": "AcHICl", "space_group": "R3m", "property": "effective masses", "method": {"name": "r²SCAN+rVV10 without spin–orbit coupling or phonons, as the bare bands' conductivity masses, averaged over each edge's carriers at 300 K", "program": "The DFT code and BoltzTraP2 26.3.1", "known_error": "In our tests against HSE06 with spin–orbit coupling, r²SCAN's mean masses were 8% off for the electrons of 12 semiconductors and 13% off for the holes of nine, which were mostly too light."}, "notes": ["A carrier's mass is the harmonic mean over directions.", "The distance to the next band is the least at one k-point, among the states within 0.1 eV of the edge.", "Spin–orbit coupling on its heavy atoms can change the masses markedly.", "Coordinates of k are in the reciprocal axes of the conventional cell.", "The remaining notes are on the crystal's structure and ground state.", "The gap of a halide in r²SCAN+rVV10 is typically 25 to 35% too narrow, by our tests.", "With spin–orbit coupling a gap in r²SCAN+rVV10 is usually too narrow, so it needn't be nearer the real one than the gap without."], "structure": {"cell": {"a": 4.313, "c": 21.191}, "sites": [["Ac", "3a", 0, 0, 0], ["H", "3a", 0, 0, 0.3353], ["I", "3a", 0, 0, 0.7746], ["Cl", "3a", 0, 0, 0.5859]], "relaxed_in": "r²SCAN+rVV10", "starting_structure": "a calculated one from the Alexandria database"}, "values": {"electron_mass_mₑ": 0.72, "electron_masses_by_direction_mₑ": {"in the ab plane": 0.59, "along c": 1.3}, "electron_density_of_states_mass_mₑ": 0.73, "effective_density_of_conduction_states_at_300_K_per_cm3": 1.6e+19, "conduction_bottom_at": "zone-boundary point k = (0, 0, 1.5)", "distance_to_the_next_conduction_band_eV": 0.4, "hole_mass_mₑ": 2.2, "hole_masses_by_direction_mₑ": {"in the ab plane": 1.6, "along c": 12}, "hole_density_of_states_mass_mₑ": 8.5, "effective_density_of_valence_states_at_300_K_per_cm3": 6.2e+20, "valence_top_at": "near k = (0, 0.11, 0.58)", "distance_to_the_next_valence_band_eV": 0.0}, "ground_state": {"method": "r²SCAN+rVV10", "program": "dft", "energy_above_hull_meV_per_atom": 13, "magnetic_order": "none"}, "run_times": {"this_property": ["r²SCAN+rVV10 single point with band energies, 7 runs (4 atoms, 108 k-points): from 12 s (bands at 18 k-points) to 39 s (bands at 320 k-points) on 4 vCPUs (AMD EPYC), summing to 3.0 min.", "BoltzTraP2, band interpolation and Boltzmann transport (4 atoms, 6 bands, 466 irreducible k-points): 26 s on 4 vCPUs (AMD EPYC).", "Together these used 14 vCPU-minutes."]}}